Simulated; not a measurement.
{"formula": "BaLaMnSnO6", "space_group": "Cm", "property": "band gap", "method": {"name": "HSE06, without phonons or spin–orbit coupling, but for the values that name the coupling", "program": "dft", "known_error": "In our tests on 44 magnetic insulators of 3d metals, HSE06 missed the measured gap, mostly an edge of absorption, by 0.7 eV on average, and was usually too wide."}, "notes": ["The least direct gap is taken within one spin.", "HSE06's band edges were sought on its k-mesh, at points where the ground state's bands lie at or near their edges, and where its own levels pointed to a narrower gap. So a place that symmetry doesn't fix is usually taken from those bands, and is only rough.", "That is with the moments along c, and is only an estimate, since a magnet's band edges may be other states in the two methods.", "Coordinates of k are in the reciprocal axes of the conventional cell.", "The remaining notes are on the crystal's structure and ground state.", "r²SCAN+U can choose the wrong magnetic order, or give one to a crystal that really has none."], "values": {"band_gap_eV": 2.11, "gap_type": "indirect", "valence_top_at": "Γ", "conduction_bottom_at": "near k = (1, 0.48, −0.5)", "least_direct_gap_eV": 2.69, "least_direct_gap_at": "near k = (1, 0.48, −0.5)", "band_gap_with_spin_orbit_eV": 2.11, "sizes_of_the_largest_moments_within_atomic_spheres_μB": {"Mn": 3.34}}, "structure": {"cell": {"a": 10.02, "b": 5.616, "c": 5.641, "beta": 122.98}, "sites": [["Ba", "2a", 0, 0, 0], ["La", "2a", 0.495, 0, 0.4756], ["Mn", "2a", 0.7513, 0, 0.2525], ["Sn", "2a", 0.2482, 0, 0.7442], ["O", "2a", 0.0096, 0, 0.5492], ["O", "2a", 0.4839, 0, 0.89], ["O", "4b", 0.2105, 0.2702, 0.4616], ["O", "4b", 0.2858, 0.244, 0.0557]], "relaxed_in": "r²SCAN+U (U = 1.7 eV on Mn)", "starting_structure": "a calculated one from the Alexandria database"}, "ground_state": {"method": "r²SCAN+U", "program": "dft", "energy_above_hull_meV_per_atom": 61, "band_gap_eV": 0.87, "band_gap_with_spin_orbit_eV": 0.87, "magnetic_order": "ferromagnetic"}, "notes_on_the_results": {"notes": ["Both edges belong to the majority spin.", "Spin–orbit coupling doesn't change the gap in r²SCAN+U on this structure, and so is taken not to change HSE06's.", "The remaining notes are on the crystal's structure and ground state.", "The gap depends on the magnetic order: on the k-points of the final runs in r²SCAN+U, an order with opposed spins at +3.3 meV per Mn has a gap about 0.4 eV wider than the given order's."]}, "run_times": {"this_property": ["HSE06 single point with band energies (10 atoms, 48 k-points, bands at 3 k-points, spin-polarised): 29 s on 16 vCPUs (AMD EPYC)."]}}